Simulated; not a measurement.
{"formula": "MgSiAsP", "space_group": "I2_12_12_1", "property": "dielectric response", "method": {"name": "r²SCAN perturbation theory, at 0 K", "program": "dft", "known_error": "In our tests against measurements, in r²SCAN, electronic permittivities of main-group and closed-shell compounds were typically 4% too high (65 crystals), and static ones under 20 were 4% off (85, mostly measured at room temperature)."}, "notes": ["The indices and the reflectance, at normal incidence, hold well below the gap and above the vibrations, and the polarisability is by Clausius and Mossotti's relation. A single permittivity is a mean over directions, and the single index and the reflectance follow from the mean electronic permittivity. The principal indices are listed lowest first, and the birefringence is their spread.", "Tensors have x along a and y in the plane of a and b, and a Born tensor is that of the atom at its site's listed position, with a row for each direction of the field.", "The listed frequencies are harmonic, at Γ and transverse, with each degenerate set given once. Stability away from Γ wasn't calculated.", "The static permittivity is for a cell that keeps its shape, so it leaves out any part from a piezoelectric strain.", "The remaining notes are on the crystal's structure and ground state.", "The gap in r²SCAN is typically 20 to 30% too narrow, by our tests."], "caution": "Some of these results are doubtful; see the notes after them.", "structure": {"cell": {"a": 5.78, "b": 5.853, "c": 10.44}, "sites": [["Mg", "4c", 0, 0.25, 0.1172], ["Si", "4c", 0, 0.25, 0.621], ["As", "4a", 0.2838, 0, 0.25], ["P", "4b", 0.25, 0.5452, 0]], "relaxed_in": "r²SCAN", "starting_structure": "a calculated one, made by putting other elements into a structure from the Materials Project or the Crystallography Open Database and relaxing it with the learned potential PET-OMat"}, "values": {"static_permittivity": 10.5, "electronic_permittivity": 8.19, "ionic_permittivity": 2.28, "refractive_index": 2.86, "principal_refractive_indices": [2.839, 2.841, 2.908], "birefringence": 0.069, "reflectance_below_the_gap": 0.233, "electronic_polarisability_Å3_per_formula_unit": 14.9, "static_permittivity_tensor": [[10.3, 0, 0], [0, 10.3, 0], [0, 0, 10.7]], "electronic_permittivity_tensor": [[8.06, 0, 0], [0, 8.07, 0], [0, 0, 8.45]], "born_charges_e": [{"site": "Mg", "mean": 1.96, "tensor": [[2.07, -0.18, 0], [0.2, 2.13, 0], [0, 0, 1.68]]}, {"site": "Si", "mean": 2.22, "tensor": [[2.14, 0.58, 0], [-0.44, 2.15, 0], [0, 0, 2.36]]}, {"site": "As", "mean": -1.93, "tensor": [[-1.82, 0, 0], [0, -2.05, -0.09], [0, 0.03, -1.91]]}, {"site": "P", "mean": -2.25, "tensor": [[-2.39, 0, -0.21], [0, -2.23, 0], [-0.15, 0, -2.12]]}], "infrared_active_frequencies_cm-1": [104, 111, 139, 155, 196, 218, 280, 289, 297, 307, 311, 321, 391, 396, 434, 453, 463], "permittivity_that_each_adds": [0.0, 0.0, 0.0, 0.01, 0.0, 0.05, 0.0, 0.29, 0.11, 0.23, 0.44, 0.14, 0.15, 0.04, 0.26, 0.26, 0.3], "other_optical_frequencies_cm-1": [149, 245, 348, 416], "highest_polar_longitudinal_frequency_cm-1": 492}, "ground_state": {"method": "r²SCAN", "program": "dft", "energy_above_hull_meV_per_atom": 5, "magnetic_order": "none"}, "notes_on_the_results": {"notes": ["The k-mesh may be coarse for the vibrations. It wasn't refined further, since a small error in their forces would change the static permittivity by under 4%.", "Of the 2.28 that the ions add to the mean permittivity, 0.44 comes from the vibration at 311 cm⁻¹ (kinetic energy 57% P and 29% Mg), 0.30 from that at 463 cm⁻¹ (52% Si and 48% P) and 0.29 from that at 289 cm⁻¹ (81% Mg and 13% As). The polar vibrations' mean frequency, weighted by what each adds and taken over inverse squares, is 348 cm⁻¹. That leaves out those under 289 cm⁻¹, which together add only 0.07.", "The lowest optical vibration's kinetic energy is 57% As, 21% Mg and 16% P, and the highest one's 52% Si and 48% P."]}, "run_times": {"this_property": ["r²SCAN DFPT Γ-point phonons, permittivity and Born charges with their ground state (8 atoms, 96 k-points, further k-points of its own for the field's response): 31 s on 16 vCPUs (AMD EPYC)."]}}